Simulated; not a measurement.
{"formula": "SrMg5Br12", "space_group": "C2/m", "property": "spin–orbit splittings at the band edges", "method": {"name": "r²SCAN with spin–orbit coupling", "program": "dft", "known_error": "In our tests on 11 semiconductors with no atom heavier than tellurium, r²SCAN's split-off energies were typically 5% under the measured ones (in Carrier and Wei, arXiv:cond-mat/0403409), while its gaps are usually too narrow, and its spin splittings have had only one test against measurement (Sakano et al., arXiv:1205.3005)."}, "notes": ["The bands, and so the gap, were made self-consistent with spin–orbit coupling, with no atom moved.", "The crystal has an inversion, which with time reversal keeps every level twofold, so no band's spins are split.", "The remaining notes are on the crystal's structure and ground state.", "The gap of a halide in r²SCAN+rVV10 is typically 25 to 35% too narrow, by our tests."], "caution": "Some of these results are doubtful; see the notes after them.", "structure": {"cell": {"a": 6.826, "b": 11.823, "c": 12.738, "beta": 100.3}, "sites": [["Sr", "2a", 0, 0, 0], ["Mg", "2d", 0, 0.5, 0.5], ["Mg", "4g", 0, 0.3333, 0], ["Mg", "4h", 0, 0.1666, 0.5], ["Br", "4i", 0.1267, 0, 0.3823], ["Br", "4i", 0.3282, 0, 0.8743], ["Br", "8j", 0.1284, 0.3337, 0.3843], ["Br", "8j", 0.2271, 0.1851, 0.1258]], "relaxed_in": "r²SCAN+rVV10", "starting_structure": "a calculated one from the Alexandria database"}, "values": {"r²SCAN_gap_without_the_coupling_eV": 4.99, "r²SCAN_gap_with_the_coupling_eV": 4.89, "valence_top_at": "Γ", "conduction_bottom_at": "Γ", "valence_spin_splitting_meV": 0, "valence_spin_splitting_coefficient_α_eV_Å": 0, "conduction_spin_splitting_meV": 0, "conduction_spin_splitting_coefficient_α_eV_Å": 0}, "ground_state": {"method": "r²SCAN+rVV10", "program": "dft", "energy_above_hull_meV_per_atom": 33, "magnetic_order": "none"}, "notes_on_the_results": {"notes": ["Without the coupling, the valence edge at Γ has three levels within 219 meV. With it, the second pair of levels there lies 154 meV lower than the first, and the third 382 meV lower. The closest fit to one threefold level has a split-off energy of 263 meV. That doesn't count as a value, since without the coupling another level lies only 223 meV beyond them, and may be among those pairs.", "Without the coupling, the conduction edge isn't a threefold level that lies clear of the other bands, so it gets no split-off energy."]}, "run_times": {"this_property": ["r²SCAN single point (18 atoms, 24 k-points): 12 s on 4 vCPUs (Intel Xeon).", "r²SCAN single point (18 atoms, 105 k-points): 10 s on 16 vCPUs (Intel Xeon).", "r²SCAN single point with band energies (18 atoms, 24 k-points, bands at 67 k-points): 13 s on 16 vCPUs (Intel Xeon).", "r²SCAN single point with band energies (18 atoms, 24 k-points, bands at 5 k-points): 17 s on 4 vCPUs (Intel Xeon).", "r²SCAN+SOC single point with band energies (18 atoms, 24 k-points, with a search for the band edges over many further k-points): 21 s on 16 vCPUs (Intel Xeon).", "Together these used 14 vCPU-minutes."]}}